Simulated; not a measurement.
{"formula": "Ti3AlC2", "space_group": "P6_3/mmc", "property": "the thermal expansion, the Grüneisen parameter, and the volume and bulk modulus when warm", "method": {"name": "quasi-harmonic phonons, starting from the crystal as relaxed in r²SCAN", "program": "The DFT code; the learned potential PET-OMAD; the learned potential PET-MAD; the learned potential PET-OMat", "settings": {"functional": "r2SCAN", "axes": false}, "run_in": "r²SCAN", "by_quantity": ["bulk modulus: r²SCAN, Reuss's bound at 300 K", "Grüneisen parameter: r²SCAN, quasi-harmonic to first order, at 300 K", "heat capacity: r²SCAN, quasi-harmonic to first order, at constant pressure, with the electrons' part, if any, at 300 K", "linear thermal expansion: r²SCAN, quasi-harmonic to first order, at 300 K; a mean over directions", "mean linear thermal expansion: r²SCAN, quasi-harmonic to first order; a mean over directions"], "in_general": "Phonons at a few wavevectors are calculated with the crystal pulled and pushed, after relaxing it in the chosen functional. Grüneisen's relation gives the expansion, at the volume of 0 K. Further anharmonicity and magnetic disorder are left out. For 50 simple crystals at 300 K, PBEsol and r²SCAN were typically 5–10% off measurement, and one time in ten a quarter off (Adachi, 2009; Corruccini and Gniewek, 1961; others). The DFT code gives the forces and stresses. Our own scripts take the compliance and the phonons by finite differences, and sum over the modes. Learned potentials, on structures that they relaxed, usually guide the choice of wavevectors and swelling.", "caveats": ["Learned potentials only chose its wavevectors and screened its stability.", "This first-order formula was chosen here over the full quasi-harmonic one because it matched measured expansions better, and this crystal may have been among those compared."]}, "values": {"mean_linear_thermal_expansion_at_300_K_by_r²SCAN_in_10⁻⁶/K": 6.5, "mean_linear_thermal_expansion_from_300_to_1000_K_by_r²SCAN_in_10⁻⁶/K": 7.8, "mean_Grüneisen_parameter_at_300_K_by_r²SCAN": 1.3, "thermal_pressure_coefficient_at_300_K_by_r²SCAN_in_MPa/K": 3.17, "Reuss_bulk_modulus_at_300_K_by_r²SCAN_in_GPa": "160.9 (and 166.9 at 0 K without vibrations)", "heat_capacity_at_constant_pressure_at_300_K_by_r²SCAN_in_J/(K·mol_of_atoms)": 18.9, "volume_at_300_K_with_vibrations_by_r²SCAN_in_Å³_per_atom": "12.79 (and 12.67 without them)", "mean_linear_thermal_expansion_at_300_K_in_the_full_quasi-harmonic_approximation_by_r²SCAN_in_10⁻⁶/K": 6.6, "share_of_the_positive_part_of_the_expansion_at_300_K_that_modes_with_a_negative_Grüneisen_parameter_cancel_by_r²SCAN_in_%": 0}, "structure": {"cell": {"a": 3.069, "c": 18.631}, "sites": [["Ti", "2a", 0, 0, 0], ["Ti", "4f", "1/3", "2/3", 0.1271], ["Al", "2b", 0, 0, 0.25], ["C", "4f", "1/3", "2/3", 0.5694]], "relaxed_in": "r²SCAN", "starting_structure": "a calculated one from the Materials Project"}, "notes_on_the_results": {"notes": ["Thermal expansion, quasi-harmonic to first order, in the DFT code with r²SCAN. The phonons are frozen waves at 2 special wavevectors, in supercells of up to 48 atoms, with the crystal pulled and pushed by up to 0.8%. The wavevectors were chosen by the learned potentials PET-OMAD and PET-MAD, which give 6.2 and 5.9 × 10⁻⁶/K for the mean coefficient, on structures that the potentials relaxed and DFT didn't. In our tests such a set typically missed a denser one's mean coefficient by 1%, and one time in ten by 4%.", "At 300 K the mean linear coefficient is 6.5 × 10⁻⁶/K. The mean coefficient is 2.2 at 100 K, 5.1 at 200 K, 7.2 at 400 K, 7.6 at 500 K, 8.0 at 700 K, 8.3 at 1000 K and 8.5 at 1300 K, and averages 7.8 from 300 to 1000 K. The modes and the stiffness are kept as at 0 K, so a real crystal's coefficient usually rises further when hot.", "At 300 K the coefficient is the mean Grüneisen parameter, 1.30, times the heat capacity, 2.45 J/(K cm³), over three times the bulk modulus, 162.8 GPa by Reuss's bound, all at the volume that zero-point motion gives at 0 K. The first two multiply to the thermal pressure coefficient, by which the pressure rises at fixed volume: 3.17 MPa/K. The full quasi-harmonic approximation, which lets the crystal soften as it swells and here, as a simplification, takes each frequency as a straight line in the strain, gives 6.6 × 10⁻⁶/K, which is no surer.", "The lowest third of the modes, at 212 cm⁻¹ on average and with 58% of their kinetic energy on Ti, have a Grüneisen parameter of 1.39, and add 2.8 × 10⁻⁶/K to the mean coefficient. For the middle third (322 cm⁻¹, 86% on Ti) those are 1.37 and 2.5, and for the highest (622 cm⁻¹, 94% on C) 1.03 and 1.1. In our test, a finer set of wavevectors typically moved such a parameter by under 0.1, but by up to 0.4, and a frequency by up to 6%. The electrons add 0.1 × 10⁻⁶/K to the mean coefficient. No mode at these wavevectors has a negative Grüneisen parameter.", "Zero-point motion changes the static crystal's volume by +0.65%, and warming to 300 K by a further +0.31%, which makes 12.79 Å³ per atom. That takes the bulk modulus from the static crystal's 166.9 GPa to 160.9. The heat capacity at 300 K is 18.8 J/(K·mol of atoms) at constant volume, and 18.9 at constant pressure. Of each, 0.2 is the electrons'.", "The calculated modes' frequencies follow, in cm⁻¹ at the volume of 0 K, with each one's Grüneisen parameter under an even pressure in brackets. At q = (1/4, 0, 1/2), which stands for 50.0% of the zone: 2 × 146 (1.43), 2 × 152 (0.95), 2 × 190 (1.39), 2 × 195 (1.47), 2 × 223 (1.47), 2 × 229 (1.38), 2 × 265 (1.20), 2 × 279 (1.34), 2 × 290 (1.17), 2 × 307 (1.72), 2 × 345 (1.61), 2 × 386 (1.23), 2 × 562 (1.08), 2 × 612 (1.04), 2 × 616 (1.01), 2 × 626 (1.04), 2 × 635 (1.01), 2 × 662 (0.98). At q = (1/4, 1/4, 1/2), which stands for 50.0% of the zone: 2 × 168 (1.32), 2 × 198 (2.00), 2 × 251 (1.30), 2 × 258 (1.56), 2 × 266 (1.14), 2 × 280 (1.51), 2 × 291 (1.23), 2 × 305 (1.26), 2 × 324 (1.27), 2 × 331 (1.63), 2 × 360 (1.33), 2 × 367 (1.06), 2 × 569 (1.10), 2 × 584 (1.04), 2 × 627 (1.05), 2 × 638 (1.00), 2 × 659 (0.98), 2 × 678 (1.01). Here q is in the reciprocal axes of the conventional cell.", "In DFT the crystal is stable at the wavevectors that were calculated, near the volume that zero-point motion gives it, and hasn't been tested elsewhere. The electrons are smeared by 0.25 eV, which can hide an instability that comes from states near the Fermi level. The crystal is stable throughout the zone in the learned potentials PET-OMAD, PET-MAD and PET-OMat, on structures that the potentials relaxed and DFT didn't. Left out are defects, melting and other changes of phase, and any anharmonicity beyond the modes' shift with strain."], "on_the_method": {"caveats": ["The wavevectors were chosen by the learned potentials PET-OMAD and PET-MAD, which give 6.2 and 5.9 × 10⁻⁶/K for the mean coefficient, on structures that the potentials relaxed and DFT didn't. In our tests such a set typically missed a denser one's mean coefficient by 1%, and one time in ten by 4%.", "For the middle third (322 cm⁻¹, 86% on Ti) those are 1.37 and 2.5, and for the highest (622 cm⁻¹, 94% on C) 1.03 and 1.1. In our test, a finer set of wavevectors typically moved such a parameter by under 0.1, but by up to 0.4, and a frequency by up to 6%."]}}, "run_times": {"this_calculation": ["The learned potential PET-OMAD, relaxation, and quasi-harmonic phonons in supercells (12-atom unit cell): 75 s on 4 vCPUs (Intel Xeon).", "The learned potential PET-MAD, relaxation, and quasi-harmonic phonons in supercells (12-atom unit cell): 2.0 min on 4 vCPUs (Intel Xeon).", "The learned potential PET-OMat, relaxation, and quasi-harmonic phonons in supercells (12-atom unit cell): 76 s on 4 vCPUs (Intel Xeon).", "r²SCAN single point, 12 runs (12 atoms, 588 k-points): 10 to 13 s each on 4 vCPUs (AMD EPYC), summing to 2.5 min.", "r²SCAN single point, 22 runs (48 atoms): from 36 s to 2.3 min (both of those: 48 k-points) on 16 vCPUs, summing to 27 min.", "Together these used 7.7 vCPU-hours."]}}